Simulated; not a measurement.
{"formula": "CdSiAs2", "space_group": "I-42d", "property": "an insulator's quasiparticle gap, with spin–orbit coupling", "method": {"name": "G₀W₀ with spin–orbit coupling, starting from the crystal as relaxed in r²SCAN", "program": "dft", "run_in": "G₀W₀ with spin–orbit coupling", "as_run": ["G₀W₀ from r²SCAN, by the DFT code, on the structure that r²SCAN relaxed in the DFT code, with the screening's full dependence on frequency and without phonons. Each band edge is then moved as spin–orbit coupling moves it in r²SCAN."], "by_quantity": ["band gap, least direct gap: G₀W₀ from r²SCAN, plus r²SCAN's shift by spin–orbit coupling"], "in_general": "One step of many-body perturbation theory corrects the band edges, usually r²SCAN's. With elements beyond Ni, each then moves as spin–orbit coupling moves it in r²SCAN. Excitons and phonons are left out. On 23 heavy-atom crystals it missed measured gaps by 0.2 eV on average and 0.9 at worst, mostly too wide. Beyond those, CsF's was 0.8 too narrow. Copper's filled d levels make gaps about 1 eV too narrow, probably partly because our basis is incomplete. The DFT code calculates the quasiparticle levels, and r²SCAN's with and without the coupling. Our own scripts extrapolate the first in plane waves and k-points, interpolate them onto the crystal's denser bands, and add the coupling's effect.", "caveats": ["Those differ slightly, which adds to the error of any difference between the runs, and can by itself fail a check.", "No parameter was fitted to measurement, but r²SCAN is G₀W₀'s usual start here because it came nearest to measured gaps in tests, which may have included this crystal."]}, "notes": ["G₀W₀ from r²SCAN, by the DFT code, on the structure that r²SCAN relaxed in the DFT code, with the screening's full dependence on frequency and without phonons. Each band edge is then moved as spin–orbit coupling moves it in r²SCAN."], "structure": {"cell": {"a": 5.918, "c": 10.937}, "sites": [["Cd", "4a", 0, 0, 0], ["Si", "4b", 0, 0, 0.5], ["As", "8d", 0.2905, 0.25, 0.125]], "relaxed_in": "r²SCAN", "starting_structure": "a calculated one from the Materials Project"}, "values": {"band_gap_by_G₀W₀_plus_r²SCAN's_shift_by_spin–orbit_coupling_in_eV": 1.45, "least_direct_gap_by_G₀W₀_plus_r²SCAN's_shift_by_spin–orbit_coupling_in_eV": 1.45, "excess_of_the_least_direct_gap_over_the_band_gap_by_G₀W₀_plus_r²SCAN's_shift_by_spin–orbit_coupling_in_eV": 0}, "notes_on_the_results": {"notes": ["Band gap in G₀W₀, with spin–orbit coupling: 1.45 eV, direct, at Γ. Without the coupling the band gap is 1.49 eV. The steps and the error that follow are of that gap.", "In r²SCAN, G₀W₀'s two edge states lie 1.09 eV apart. With bare exact exchange in place of r²SCAN's exchange and correlation they would lie 6.2 eV apart, so screening takes back 4.7 eV. The quasiparticles' weights Z are 0.77 at the top and 0.78 at the bottom.", "Convergence: 64 k-points, with the screening and the empty bands cut off at 100 eV, give an unconverged 1.52 eV. Extrapolating the mesh, from 32 and 64 points, changes that by +0.03 eV. Extrapolating the basis, by runs with harder PAW files and cutoffs of up to 260 eV on a coarser mesh, and by a remainder that is fitted to higher cutoffs in small cells, changes it by −0.06 eV. The numerical error is about ±0.06 eV, mostly from the basis."], "on_the_method": {"caveats": ["The numerical error is about ±0.06 eV, mostly from the basis."], "uncertainty_of_the_calculation": {"band gap": "0.06 eV"}}}, "run_times": {"this_calculation": ["G₀W₀@r²SCAN quasiparticle energies with their ground state, 2 runs (8 atoms, 489 bands, 100 eV screening cutoff): 22 s (4 k-points) and 23 s (32 k-points) on 4 vCPUs.", "G₀W₀@r²SCAN quasiparticle energies with their ground state (8 atoms, 4×4×4 k-mesh, 489 bands, 100 eV screening cutoff): 40 s on 16 vCPUs (Intel Xeon).", "G₀W₀@r²SCAN quasiparticle energies with their ground state, 3 runs (8 atoms, 4 k-points): from 31 s (522 bands, 105 eV screening cutoff) to 19 min (1,877 bands, 260 eV screening cutoff) on 4 vCPUs (AMD EPYC), summing to 21 min.", "r²SCAN single point with band energies, 2 runs (8 atoms, 75 k-points): 13 s (bands at 1 k-point) and 16 s (bands at 10 k-points) on 4 vCPUs (Intel Xeon).", "r²SCAN+SOC single point with band energies (8 atoms, 75 k-points, with a search for the band edges over many further k-points): 22 s on 16 vCPUs (AMD EPYC).", "Together these used 1.8 vCPU-hours."]}}